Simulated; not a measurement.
{"series": "Guests put into the same voids of amorphous Ru₇₀Ta₃₀, in which only the guest changes", "guest": "Li", "host": "amorphous Ru₇₀Ta₃₀", "what": "One extra Li atom, put in turn into each cell's roomiest void and the roomiest that lies 4.5 Å or more from that, and the lowest way that was found out of the place in which it comes to rest. That can be the site of a host atom, which it has pushed away. These are single hops, often uphill or with neighbours moving too, and not a path across the film.", "method": "Plane-wave PAW DFT in our DFT code, in neutral cells at the host's own lattice, with a Gaussian smearing of 0.1 eV and no vibrational terms. r²SCAN relaxed the atoms to about 0.025 eV/Å, and ran climbing-image elastic bands to 0.06, at the one k-point (¼, ¼, ¼) and without the program's default test that a top has only one unstable direction. Its energies are single points with a search for lower electronic states, on a shifted 2×2×2 mesh, with a smooth cutoff centred on 510 eV, and are extrapolated to no smearing. PBEsol and RPBE have the same structures, scaled to the host's volume in that functional, with no relaxation or search of their own, so a very low barrier can come out negative. They start from r²SCAN's state, or for a foreign guest from V to Ni afresh, with a moment on it.", "search": "The learned potential PET-MAD-S 1.6 let the guest fall, up to six times, to any lower state that it found within 2 Å or behind a barrier under 0.3 eV. It then pulled it in up to 16 directions until it rested in a well 2 Å or more away, and relaxed up to six of those paths. r²SCAN ran up to four of the lowest. From r²SCAN's start, another learned potential then made bands to up to 32 points around the guest, and r²SCAN ran up to three of the lowest. Where r²SCAN met a lower start, both searches proposed again from there, for up to six rounds in all. r²SCAN's lowest band from the last start that moves the guest 1.8 Å or more is given, with any that ends in a well preferred.", "definitions": "The solution energy is the cell's with the guest, less the host's and that of an atom of the guest's element. Where the host relaxed to a lower state once the guest was taken out, that state is the reference (host_settled_by_eV). The barrier is the path's top over its start, and the top over the element is the sum of those two. Any settling of the glass along the path counts in its top and end. An element's reference is its crystal, relaxed in each functional: body-centred cubic Li. A rate is (kT/h) exp(−barrier/kT), with that prefactor assumed, for a guest that is already at the start. It ignores the hop back, and so is no rate of diffusion. Neighbours lie within 0.45 Å of the sum of the two covalent radii. Charges and volumes are Bader's, and are null where the program warned of unstable basins at or beside the guest, and for Be, whose charges proved erratic. Moments are Hirshfeld's, and in a host that is otherwise no magnet a small one on the cell alone may be an artefact. atoms_near lists those within 3.6 Å of the guest, by their x, y and z from it in Å. band is at the one k-point, and gives each image's distance of the guest from its start in Å, and its energy in eV. Of the other bands, an unfinished one was usually stopped as too high, so its top is no saddle, and one to no well ends under 0.05 eV below its top. band's_warnings are the program's own codes. estimated_change_at_a_relaxed_volume_eV comes from the pressures and the bulk modulus, and isn't included in any value.", "lab_check": "This missed its check. In 16 scored cases in glasses of metals alone, the main method's mean barrier was on average 48% from the measured activation energy of diffusion (Hahn et al., 1987; Dörner and Mehrer, 1991; Sharma et al., 1994; Faupel et al., 2003; Rigoni et al., 2024), and too low in all, where our mark was 20%. So these single hops' barriers and rates shouldn't be taken for those of long-range diffusion. Changes between guests in one glass were off by a mean of 0.18 eV, or 65% of their measured size, and 8 of the 8 over 0.3 eV had the right sign. Ag's mean barrier in CuZr was 32% over a doubtful measurement that we had set aside beforehand. No solution energy was checked.", "known_errors": "Sites differ, so in nitrides and carbides a case's mean solution energy has a standard error of about 0.24 eV (34% of its typical size), and its mean barrier one of 0.23 eV (18%). In other hosts those are 0.16 eV (26%) and 0.18 eV (16%). A missed path leaves a barrier too high, and a missed site leaves a solution energy too high and usually its barrier too low. A settling of the glass that no run exposed counts as binding, and leaves a solution energy too low. The later rounds of the search lowered the first round's top by over 0.1 eV in 161 of 791 voids. In 5% of hops the motion across the top is chiefly the host's, so the barrier of the guest's own step may differ. In 15 cases, a search twice as hard from another seed moved 90 solution energies by a mean of 0.24 eV (31% of their mean size): 22 down and 14 up by over 0.1 eV, and at worst by 2.0. It moved 88 barriers by a mean of 0.29 eV (22% of their mean size): 22 down and 24 up by over 0.1 eV, and at worst by 2.5. It moved those 15 cases' mean barriers by a mean of 0.16 eV (12% of their mean size). Going from the one k-point to the mesh moved 1309 barriers of voids and vacancies by a mean of 0.05 eV (5% of their mean size), and a 3×3×3 mesh then moved 16 voids' barriers by a mean of 0.02 eV (1% of their mean size). VASP's r²SCAN, on the same structures, differed from 23 barriers by a mean of 0.005 eV (0.5% of their mean size). The test of a top's order left 13 voids' barriers unchanged, 12 of them in metallic glasses. Three more, in trial cells of nitrides, gave no comparison, as the repeat found a lower start. No larger cell was tried.", "the_host": {"cells": "3 periodic cells with no surface, chosen from four or five for a low energy and no strong Bragg peak, though so small a cell can be partly ordered or demixed. Learned potentials quenched them from the melt (NEP89, under 1 GPa, at about 100 K/ps; PET-MAD-S 1.6 at about 60 K/ps). The learned PET-MAD-S 1.6 annealed each briefly and kept whichever of 460 or more local disturbances, swaps of unlike atoms among them, lowered it, and r²SCAN relaxed it to about zero stress. Such a glass can still settle further, and a deposited film can be more porous, less pure or crystalline.", "atoms_in_a_cell": {"Ru": 70, "Ta": 30}, "in_r²SCAN_without_spin": {"density_g_cm3": 13.65, "one_cell's_rough_bulk_modulus_GPa": 280, "states_at_the_Fermi_level_per_eV_and_atom": 0.82, "mean_Bader_charges_e": {"Ru": -0.55, "Ta": 1.28}}}, "over_the_voids": {"solution_energy_eV": {"count": 6, "mean": {"r²SCAN": 0.42, "PBEsol": 0.46, "RPBE": 0.41}, "r²SCAN's_range": [-0.37, 1.4], "r²SCAN's_standard_error": 0.3, "methods'_agreement_beyond_0.05_eV": {"on_each_member's_sign": {"agree": 5, "disagree": 0, "too_close_to_tell": 1}, "on_each_pair's_order": {"agree": 14, "disagree": 1}}}, "barrier_eV": {"count": 6, "mean": {"r²SCAN": 1.19, "PBEsol": 1.21, "RPBE": 1.14}, "r²SCAN's_range": [0.51, 2.04], "r²SCAN's_standard_error": 0.24, "methods'_agreement_beyond_0.05_eV": {"on_each_member's_sign": {"agree": 6, "disagree": 0}, "on_each_pair's_order": {"agree": 15, "disagree": 0}}}, "top_over_the_element_eV": {"count": 6, "mean": {"r²SCAN": 1.61, "PBEsol": 1.67, "RPBE": 1.55}, "r²SCAN's_range": [0.88, 2.18], "r²SCAN's_standard_error": 0.23, "methods'_agreement_beyond_0.05_eV": {"on_each_member's_sign": {"agree": 6, "disagree": 0}, "on_each_pair's_order": {"agree": 14, "disagree": 1}}}}, "voids": [{"cell": 1, "solution_energy_eV": {"r²SCAN": 1.4, "PBEsol": 1.42, "RPBE": 1.29}, "barrier_eV": {"r²SCAN": 0.61, "PBEsol": 0.56, "RPBE": 0.6}, "top_over_the_element_eV": {"r²SCAN": 2.01, "PBEsol": 1.98, "RPBE": 1.9}, "end_over_start_eV": {"r²SCAN": 0.19, "PBEsol": 0.22, "RPBE": 0.23}, "log10_of_the_hop's_rate_per_s": {"100 °C": {"r²SCAN": 4.7, "PBEsol": 5.3, "RPBE": 4.8, "spread": 0.6}, "400 °C": {"r²SCAN": 8.6, "PBEsol": 9.0, "RPBE": 8.6, "spread": 0.4}}, "in_r²SCAN": {"start's_distance_from_the_void_Å": 1.5, "at_the_start": {"neighbours": {"Ru": {"count": 6, "shortest_Å": 2.39, "mean_Å": 2.74}, "Ta": {"count": 5, "shortest_Å": 2.53, "mean_Å": 2.76}}, "charge_e": 0.81, "volume_Å³": 2.8, "moment_μB": 0.0, "atoms_near": "Ru -0.31 -0.85 2.21; Ru 2.10 0.57 -1.12; Ta -1.64 -0.41 -1.89; Ta 0.96 2.28 0.78; Ru 2.37 -0.31 1.22; Ta -2.49 -0.52 0.99; Ta 1.34 -2.24 -0.85; Ru -1.10 -2.68 0.08; Ru -1.34 1.81 1.86; Ru -0.05 1.58 -2.67; Ta -2.10 2.32 -0.60; Ru 0.83 -0.90 -3.03; Ru 0.89 -2.92 1.74"}, "host_atoms_displaced_over_1_Å_at_the_start": {"Ru": 1}, "rise_in_the_cell's_pressure_on_insertion_GPa": 1.94, "estimated_change_at_a_relaxed_volume_eV": {"solution_energy": -0.07, "barrier": 0.01}, "at_the_top": {"neighbours": {"Ru": {"count": 6, "shortest_Å": 2.22, "mean_Å": 2.55}, "Ta": {"count": 3, "shortest_Å": 2.4, "mean_Å": 2.57}}, "charge_e": 0.79, "volume_Å³": 2.5, "moment_μB": 0.0, "atoms_near": "Ru 0.09 -0.69 -2.10; Ta -2.34 0.25 0.47; Ru -0.65 2.30 0.24; Ru 1.82 -1.58 -0.08; Ta 1.30 0.23 2.07; Ru 2.22 0.78 -0.82; Ru -0.11 -2.07 1.87; Ta -1.28 -2.48 -0.61; Ru -1.72 1.29 -2.05; Ru -1.26 0.01 2.98; Ru 1.78 2.63 1.19"}, "moving_most_across_the_top": "the guest", "at_the_end": {"neighbours": {"Ru": {"count": 6, "shortest_Å": 2.18, "mean_Å": 2.42}, "Ta": {"count": 4, "shortest_Å": 2.73, "mean_Å": 2.88}}, "charge_e": 0.8, "volume_Å³": 2.5, "moment_μB": 0.0}, "jump_Å": 3.83, "neighbours_left_behind": 8, "other_atoms_that_moved_over_1_Å": ["Ru 1.5", "Ru 1.3"], "band": [[0.0, 0.0], [0.4, 0.15], [1.1, 0.12], [1.4, 0.09], [1.4, 0.09], [1.4, 0.11], [1.5, 0.08], [1.9, 0.31], [2.4, 0.8], [3.2, 0.6], [3.8, 0.38]], "other_bands'_tops_eV": ["0.99", "1.17 (unfinished)", "1.25 (unfinished)", "1.27 (unfinished)", "1.32 (unfinished)"], "moved_with_spin": false, "rise_in_the_cell's_pressure_from_start_to_top_GPa": -0.17}}, {"cell": 1, "solution_energy_eV": {"r²SCAN": 1.24, "PBEsol": 1.49, "RPBE": 1.25}, "barrier_eV": {"r²SCAN": 0.51, "PBEsol": 0.37, "RPBE": 0.48}, "top_over_the_element_eV": {"r²SCAN": 1.76, "PBEsol": 1.85, "RPBE": 1.73}, "end_over_start_eV": {"r²SCAN": 0.07, "PBEsol": -0.11, "RPBE": 0.04}, "log10_of_the_hop's_rate_per_s": {"100 °C": {"r²SCAN": 5.9, "PBEsol": 7.9, "RPBE": 6.4, "spread": 2.0}, "400 °C": {"r²SCAN": 9.3, "PBEsol": 10.4, "RPBE": 9.6, "spread": 1.1}}, "in_r²SCAN": {"start's_distance_from_the_void_Å": 2.9, "at_the_start": {"neighbours": {"Ru": {"count": 9, "shortest_Å": 2.31, "mean_Å": 2.66}, "Ta": {"count": 3, "shortest_Å": 2.76, "mean_Å": 2.93}}, "charge_e": 0.82, "volume_Å³": 2.7, "moment_μB": 0.0, "atoms_near": "Ru 0.11 -2.18 -0.75; Ru 0.57 0.51 2.21; Ru -0.82 1.60 -1.64; Ru -0.13 2.56 0.91; Ru -1.94 0.60 1.85; Ta 2.01 1.87 -0.34; Ru 1.16 -0.33 -2.50; Ru -2.72 -0.49 -0.40; Ru 2.57 -1.23 -0.39; Ru 1.04 -2.16 1.74; Ta -1.70 -2.17 1.18; Ta -1.38 -0.70 -2.60; Ta 2.97 -0.19 1.99"}, "host_atoms_displaced_over_1_Å_at_the_start": {"Ru": 1}, "rise_in_the_cell's_pressure_on_insertion_GPa": 2.46, "estimated_change_at_a_relaxed_volume_eV": {"solution_energy": -0.11, "barrier": 0.05}, "at_the_top": {"neighbours": {"Ru": {"count": 8, "shortest_Å": 2.17, "mean_Å": 2.52}, "Ta": {"count": 3, "shortest_Å": 2.8, "mean_Å": 3.0}}, "charge_e": 0.8, "volume_Å³": 2.4, "moment_μB": 0.0, "atoms_near": "Ru 0.42 1.24 -1.73; Ru -1.90 -1.22 -0.37; Ru 1.64 -0.44 1.55; Ru -0.96 0.06 2.11; Ru 0.94 2.02 1.13; Ru 0.95 -2.29 -0.63; Ta -0.48 -0.99 -2.58; Ru -1.31 2.54 -0.06; Ta -0.68 -2.59 1.37; Ru -2.49 0.99 -1.68; Ta 2.94 1.19 -0.34; Ru 2.12 -0.89 -2.54"}, "moving_most_across_the_top": "the guest", "at_the_end": {"neighbours": {"Ru": {"count": 7, "shortest_Å": 2.21, "mean_Å": 2.38}, "Ta": {"count": 5, "shortest_Å": 2.93, "mean_Å": 3.21}}, "charge_e": 0.8, "volume_Å³": 2.4, "moment_μB": 0.0}, "jump_Å": 2.28, "neighbours_left_behind": 5, "other_atoms_that_moved_over_1_Å": ["Ru 1.6"], "band": [[0.0, 0.0], [0.2, 0.1], [0.5, 0.35], [0.9, 0.59], [1.2], [1.5, 0.56], [1.8, 0.37], [2.0, 0.25], [2.3, 0.18]], "other_bands'_tops_eV": ["0.64", "0.71", "1.07", "1.41 (unfinished)", "1.35 (unfinished)"], "moved_with_spin": false, "rise_in_the_cell's_pressure_from_start_to_top_GPa": -0.63}}, {"cell": 2, "solution_energy_eV": {"r²SCAN": 0.14, "PBEsol": 0.04, "RPBE": 0.12}, "barrier_eV": {"r²SCAN": 2.04, "PBEsol": 2.19, "RPBE": 1.96}, "top_over_the_element_eV": {"r²SCAN": 2.18, "PBEsol": 2.22, "RPBE": 2.08}, "end_over_start_eV": {"r²SCAN": 0.87, "PBEsol": 1.03, "RPBE": 0.87}, "log10_of_the_hop's_rate_per_s": {"100 °C": {"r²SCAN": -14.7, "PBEsol": -16.6, "RPBE": -13.6, "spread": 3.0}, "400 °C": {"r²SCAN": -2.1, "PBEsol": -3.2, "RPBE": -1.5, "spread": 1.7}}, "in_r²SCAN": {"start's_distance_from_the_void_Å": 0.5, "at_the_start": {"neighbours": {"Ru": {"count": 6, "shortest_Å": 2.43, "mean_Å": 2.61}, "Ta": {"count": 5, "shortest_Å": 2.52, "mean_Å": 2.78}}, "charge_e": 0.8, "volume_Å³": 2.6, "moment_μB": 0.0, "atoms_near": "Ru -1.64 0.80 -1.61; Ta 1.81 0.18 1.75; Ru 0.06 2.54 0.14; Ru 0.55 -1.25 -2.15; Ru -2.30 0.56 0.96; Ta -1.46 -2.00 -0.70; Ru 0.71 -2.44 0.47; Ta 1.96 1.37 -1.15; Ta -0.97 -1.44 2.23; Ru 2.74 -1.14 -0.52; Ta -0.67 2.09 2.52"}, "host_atoms_displaced_over_1_Å_at_the_start": {}, "rise_in_the_cell's_pressure_on_insertion_GPa": 1.4, "estimated_change_at_a_relaxed_volume_eV": {"solution_energy": -0.03, "barrier": -0.07}, "at_the_top": {"neighbours": {"Ru": {"count": 4, "shortest_Å": 2.36, "mean_Å": 2.51}, "Ta": {"count": 4, "shortest_Å": 2.46, "mean_Å": 2.7}}, "charge_e": 0.81, "volume_Å³": 2.8, "moment_μB": 0.0, "atoms_near": "Ru -1.55 1.35 -1.15; Ru 1.42 0.49 1.90; Ta 0.17 -2.46 -0.04; Ru -1.66 1.05 1.63; Ru -2.19 -1.48 -0.68; Ta 0.14 2.68 0.53; Ta 2.65 0.61 -0.45; Ta -0.39 -1.05 -2.59; Ru 0.40 -2.09 2.47; Ru 1.85 -2.00 -1.91; Ru 2.65 -1.96 0.68; Ru 0.99 2.71 -1.78; Ru -2.54 -1.17 1.99"}, "moving_most_across_the_top": "the guest", "at_the_end": {"neighbours": {"Ru": {"count": 8, "shortest_Å": 2.21, "mean_Å": 2.63}, "Ta": {"count": 3, "shortest_Å": 2.56, "mean_Å": 2.83}}, "charge_e": 0.81, "volume_Å³": 2.6, "moment_μB": 0.0}, "jump_Å": 3.69, "neighbours_left_behind": 8, "other_atoms_that_moved_over_1_Å": ["Ru 1.0", "Ru 1.0"], "band": [[0.0, 0.0], [0.2, 0.22], [0.6, 0.84], [1.1, 1.49], [1.8, 1.99], [2.3, 2.13], [3.0, 2.07], [3.4, 1.93], [3.7, 1.6], [3.8, 1.25], [3.7, 0.95]], "other_bands'_tops_eV": ["2.13", "2.14", "1.92 (to no well)", "2.32 (unfinished)", "2.36 (unfinished)"], "moved_with_spin": false, "rise_in_the_cell's_pressure_from_start_to_top_GPa": 1.08}}, {"cell": 2, "took_the_site_of_a_host_atom": "Ru", "solution_energy_eV": {"r²SCAN": 0.34, "PBEsol": 0.3, "RPBE": 0.29}, "barrier_eV": {"r²SCAN": 1.53, "PBEsol": 1.62, "RPBE": 1.53}, "top_over_the_element_eV": {"r²SCAN": 1.88, "PBEsol": 1.92, "RPBE": 1.82}, "end_over_start_eV": {"r²SCAN": 0.4, "PBEsol": 0.36, "RPBE": 0.39}, "log10_of_the_hop's_rate_per_s": {"100 °C": {"r²SCAN": -7.8, "PBEsol": -9.0, "RPBE": -7.8, "spread": 1.2}, "400 °C": {"r²SCAN": 1.7, "PBEsol": 1.0, "RPBE": 1.7, "spread": 0.7}}, "in_r²SCAN": {"start's_distance_from_the_void_Å": 1.4, "at_the_start": {"neighbours": {"Ru": {"count": 9, "shortest_Å": 2.36, "mean_Å": 2.68}, "Ta": {"count": 3, "shortest_Å": 2.74, "mean_Å": 3.03}}, "charge_e": 0.83, "volume_Å³": 2.8, "moment_μB": 0.0}, "host_atoms_displaced_over_1_Å_at_the_start": {"Ru": 2}, "rise_in_the_cell's_pressure_on_insertion_GPa": 1.72, "estimated_change_at_a_relaxed_volume_eV": {"solution_energy": -0.05, "barrier": 0.0}, "at_the_top": {"neighbours": {"Ru": {"count": 7, "shortest_Å": 2.14, "mean_Å": 2.48}, "Ta": {"count": 2, "shortest_Å": 2.51, "mean_Å": 2.7}}, "charge_e": 0.79, "volume_Å³": 2.5, "moment_μB": 0.0, "atoms_near": "Ru -1.95 0.86 -0.21; Ru 2.17 0.48 -0.02; Ru -0.17 -0.30 2.27; Ta 0.61 -1.86 -1.57; Ru 0.97 -2.22 0.86; Ru -0.06 0.72 -2.53; Ru -2.22 -1.50 0.45; Ru 0.85 2.24 1.48; Ta 0.47 2.65 -1.05; Ru -1.90 -1.34 -2.20"}, "moving_most_across_the_top": "the guest", "at_the_end": {"neighbours": {"Ru": {"count": 6, "shortest_Å": 2.53, "mean_Å": 2.68}, "Ta": {"count": 5, "shortest_Å": 2.53, "mean_Å": 2.82}}, "charge_e": 0.81, "volume_Å³": 2.8, "moment_μB": 0.0}, "jump_Å": 2.82, "neighbours_left_behind": 7, "other_atoms_that_moved_over_1_Å": ["Ru 2.6"], "band": [[0.0, 0.0], [0.5, 0.48], [0.9, 0.5], [1.0, 1.51], [1.3, 1.62], [1.6], [1.8, 1.36], [1.5, 0.82], [1.8, 0.86], [2.4, 0.79], [2.8, 0.46]], "other_bands'_tops_eV": ["2.79", "3.18", "3.33", "2.74 (unfinished)", "3.16 (unfinished)"], "moved_with_spin": false, "rise_in_the_cell's_pressure_from_start_to_top_GPa": 0.04}}, {"cell": 3, "took_the_site_of_a_host_atom": "Ta", "solution_energy_eV": {"r²SCAN": -0.23, "PBEsol": -0.11, "RPBE": -0.16}, "barrier_eV": {"r²SCAN": 1.12, "PBEsol": 1.16, "RPBE": 1.06}, "top_over_the_element_eV": {"r²SCAN": 0.88, "PBEsol": 1.05, "RPBE": 0.9}, "end_over_start_eV": {"r²SCAN": 0.0, "PBEsol": 0.05, "RPBE": 0.02}, "log10_of_the_hop's_rate_per_s": {"100 °C": {"r²SCAN": -2.2, "PBEsol": -2.7, "RPBE": -1.4, "spread": 1.3}, "400 °C": {"r²SCAN": 4.8, "PBEsol": 4.5, "RPBE": 5.2, "spread": 0.7}}, "in_r²SCAN": {"start's_distance_from_the_void_Å": 2.2, "at_the_start": {"neighbours": {"Ru": {"count": 7, "shortest_Å": 2.47, "mean_Å": 2.57}, "Ta": {"count": 5, "shortest_Å": 3.11, "mean_Å": 3.28}}, "charge_e": 0.83, "volume_Å³": 2.9, "moment_μB": 0.0}, "host_atoms_displaced_over_1_Å_at_the_start": {"Ru": 7, "Ta": 3}, "rise_in_the_cell's_pressure_on_insertion_GPa": 1.72, "estimated_change_at_a_relaxed_volume_eV": {"solution_energy": -0.06, "barrier": -0.04}, "at_the_top": {"neighbours": {"Ru": {"count": 5, "shortest_Å": 2.35, "mean_Å": 2.51}, "Ta": {"count": 3, "shortest_Å": 2.66, "mean_Å": 2.97}}, "charge_e": 0.82, "volume_Å³": 2.9, "moment_μB": 0.0, "atoms_near": "Ru 1.88 -1.02 0.98; Ru -1.09 -1.98 -0.68; Ru 1.23 1.98 0.60; Ru -1.80 0.49 -1.74; Ta -1.93 1.76 0.46; Ru 0.33 -0.96 -2.69; Ta 0.07 2.48 -1.67; Ru 2.58 -0.45 -1.84; Ta -0.26 -2.84 1.60; Ru -2.45 -1.23 1.77; Ru 1.39 -2.92 -0.85; Ru -0.17 2.26 2.72"}, "moving_most_across_the_top": "the guest", "at_the_end": {"neighbours": {"Ru": {"count": 8, "shortest_Å": 2.32, "mean_Å": 2.63}, "Ta": {"count": 4, "shortest_Å": 2.72, "mean_Å": 2.78}}, "charge_e": 0.81, "volume_Å³": 2.6, "moment_μB": 0.0}, "jump_Å": 2.53, "neighbours_left_behind": 6, "other_atoms_that_moved_over_1_Å": ["Ru 2.2"], "band": [[0.0, 0.0], [0.8, 0.28], [1.1, 0.6], [1.2, 0.45], [1.2, 0.82], [1.0, 0.97], [1.3, 1.15], [1.9, 0.71], [2.4, 0.17], [2.5, 0.12], [2.5, -0.03]], "other_bands'_tops_eV": ["2.30", "2.19 (unfinished)", "2.58 (unfinished)"], "moved_with_spin": false, "rise_in_the_cell's_pressure_from_start_to_top_GPa": 0.52}}, {"cell": 3, "solution_energy_eV": {"r²SCAN": -0.37, "PBEsol": -0.38, "RPBE": -0.32}, "barrier_eV": {"r²SCAN": 1.3, "PBEsol": 1.36, "RPBE": 1.2}, "top_over_the_element_eV": {"r²SCAN": 0.94, "PBEsol": 0.98, "RPBE": 0.88}, "end_over_start_eV": {"r²SCAN": 0.24, "PBEsol": 0.23, "RPBE": 0.19}, "log10_of_the_hop's_rate_per_s": {"100 °C": {"r²SCAN": -4.7, "PBEsol": -5.4, "RPBE": -3.3, "spread": 2.1}, "400 °C": {"r²SCAN": 3.4, "PBEsol": 3.0, "RPBE": 4.2, "spread": 1.2}}, "host_settled_by_eV": {"r²SCAN": 0.26}, "in_r²SCAN": {"start's_distance_from_the_void_Å": 0.9, "at_the_start": {"neighbours": {"Ru": {"count": 5, "shortest_Å": 2.38, "mean_Å": 2.51}, "Ta": {"count": 5, "shortest_Å": 2.64, "mean_Å": 2.89}}, "charge_e": 0.81, "volume_Å³": 2.7, "moment_μB": 0.0, "atoms_near": "Ru 0.89 -1.13 -1.90; Ru 2.00 1.06 0.76; Ru -0.29 1.95 1.47; Ru 0.76 -2.41 0.36; Ta -1.99 0.47 -1.67; Ta 0.21 -0.65 2.63; Ru -2.29 0.10 1.57; Ta -1.99 -1.98 -0.23; Ta 0.14 2.71 -1.02; Ru 3.07 -1.32 -0.20; Ta 2.66 0.90 -1.87; Ru 0.05 1.33 -3.11; Ru -2.54 2.48 -0.12"}, "host_atoms_displaced_over_1_Å_at_the_start": {"Ru": 6}, "rise_in_the_cell's_pressure_on_insertion_GPa": 1.19, "estimated_change_at_a_relaxed_volume_eV": {"solution_energy": -0.03, "barrier": -0.04}, "at_the_top": {"neighbours": {"Ru": {"count": 6, "shortest_Å": 2.29, "mean_Å": 2.62}, "Ta": {"count": 4, "shortest_Å": 2.7, "mean_Å": 2.86}}, "charge_e": 0.81, "volume_Å³": 2.8, "moment_μB": 0.0, "atoms_near": "Ru -1.88 -0.90 0.96; Ru 1.81 1.23 1.17; Ru 2.44 -0.42 -0.48; Ru -1.78 1.60 -1.03; Ta 0.97 1.74 -1.82; Ta 1.15 -1.65 1.87; Ta -1.02 -0.47 -2.51; Ru -0.05 0.41 2.83; Ru -1.62 1.96 1.49; Ta -1.12 -2.88 -0.95; Ru -0.06 3.28 0.02; Ru 1.57 -3.21 -0.41"}, "moving_most_across_the_top": "the guest", "at_the_end": {"neighbours": {"Ru": {"count": 9, "shortest_Å": 2.45, "mean_Å": 2.71}, "Ta": {"count": 3, "shortest_Å": 2.68, "mean_Å": 2.73}}, "charge_e": 0.82, "volume_Å³": 2.7, "moment_μB": 0.0}, "jump_Å": 2.62, "neighbours_left_behind": 5, "other_atoms_that_moved_over_1_Å": ["Ru 2.9", "Ru 2.7"], "band": [[0.0, 0.0], [0.4, 0.21], [0.6, 0.72], [1.0, 1.01], [1.5, 1.2], [2.0, 0.95], [2.3, 1.0], [2.4, 1.15], [2.5, 0.53], [2.6, 0.54], [2.6, 0.21]], "other_bands'_tops_eV": ["1.64", "2.22", "1.64 (unfinished)", "2.24 (unfinished)", "2.42 (unfinished)"], "moved_with_spin": false, "rise_in_the_cell's_pressure_from_start_to_top_GPa": 0.78}}], "run_times": ["a search for paths on the learned potential PET-MAD-S 1.6 (101 atoms): 4,666 s on 16 vCPUs (AMD EPYC).", "r²SCAN relaxations and elastic bands in our DFT code, for a guest in a void, 15 runs (101 atoms): 53 to 150 s each on one H100.", "searches for saddles and their ends with a learned potential, and not DFT, 7 runs (101 atoms): 33 to 172 s each on one shared H100.", "searches for lower electronic states, and single points in r²SCAN, PBEsol and RPBE, in our DFT code, 8 runs (100 to 101 atoms): 58 to 187 s each on one H100.", "a search for paths on the learned potential PET-MAD-S 1.6, 2 runs (101 atoms): 1,871 to 2,387 s each on 4 vCPUs (AMD EPYC).", "r²SCAN relaxation of an element's crystal in our DFT code (1 atoms): 8 s on 8 vCPUs (AMD EPYC).", "PBEsol relaxation of an element's crystal in our DFT code (1 atoms): 7 s on 8 vCPUs (AMD EPYC).", "RPBE relaxation of an element's crystal in our DFT code (1 atoms): 6 s on 8 vCPUs (AMD EPYC).", "searches for lower electronic states, and single points in r²SCAN, PBEsol and RPBE, in our DFT code, 2 runs (100 atoms): 44 to 48 s each on one H200."]}